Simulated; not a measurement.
{"formula": "Sr2GaMoO6", "space_group": "P2_1/c", "property": "a calculation that gave no result", "of": {"calculation": "magnetocrystalline anisotropy", "settings": {"functional": "r2SCAN", "self-consistent": false}}, "method": {"name": "magnetocrystalline anisotropy, for the crystal as relaxed in r²SCAN+U (U = 2.7 eV on Mo)", "program": "dft"}, "notes": ["The remaining notes are on the crystal's structure and ground state.", "The crystal's structure is within 0.1 Å of space group C2/m.", "The gap in r²SCAN+U may be too narrow, but a U on Mo or W can also open a gap in a crystal that is really a metal.", "r²SCAN+U can choose the wrong magnetic order, or give one to a crystal that really has none.", "A U can give moments to a compound with one d electron that really has none, as it does the metal SrVO₃, and VO₂, whose ions really pair."], "structure": {"cell": {"a": 5.56, "b": 5.528, "c": 9.641, "beta": 125.19}, "sites": [["Sr", "4e", 0.249, 0.0004, 0.7496], ["Ga", "2a", 0, 0, 0], ["Mo", "2d", 0.5, 0, 0.5], ["O", "4e", 0.2235, 0.253, 0.4773], ["O", "4e", 0.2398, 0.7567, 0.4812], ["O", "4e", 0.2883, -0.0014, 0.2477]], "relaxed_in": "r²SCAN+U (U = 2.7 eV on Mo)", "starting_structure": "a calculated one from the Alexandria database"}, "ground_state": {"method": "r²SCAN+U", "program": "dft", "energy_above_hull_meV_per_atom": 15, "magnetic_order": "ferromagnetic"}, "notes_on_the_results": {"notes": ["The anisotropy is not settled, since second variation couldn't be solved, and self-consistent runs alone aren't made for an order of so low a symmetry. The finest k-mesh has 75 points, with a smearing of 0.05 eV."]}, "run_times": {"this_calculation": ["r²SCAN single point with force-theorem magnetic anisotropy, stopped by an error (20 atoms, 32 k-points, spin-polarised): 38 s on 16 vCPUs (AMD EPYC).", "r²SCAN single point (20 atoms, 32 k-points, spin-polarised): 46 s on 4 vCPUs (AMD EPYC).", "r²SCAN single point (20 atoms, 75 k-points, spin-polarised): 20 s on 16 vCPUs (AMD EPYC).", "pymatgen, Ewald sums of magnetic dipoles: 1 s on 4 vCPUs (Intel Xeon).", "Together these used 19 vCPU-minutes."]}}